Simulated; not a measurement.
{"formula": "CsNaHgS2", "space_group": "Cmme", "property": "relaxed structure and formation energy", "method": {"name": "r²SCAN+rVV10", "program": "dft"}, "notes": ["A learned potential took the relaxation's first steps, and DFT finished it. No distortion of lower symmetry was looked for, except any that an order of spins or orbitals brings, so the crystal may be unstable against one.", "The values with spin–orbit coupling rest on a further run, with no atom moved. All the others leave it out.", "The hull is built from a list of measured and predicted phases of these elements, in the same method. Most of those were relaxed by a learned potential and then loosely by DFT, which in a few left the potential's cell as it was.", "Our list of phases has no other structure of this formula, so none was compared.", "The gap in r²SCAN+rVV10 is typically 20 to 30% too narrow, by our tests."], "structure": {"cell": {"a": 6.49, "b": 14.624, "c": 6.222}, "sites": [["Cs", "4g", 0, 0.25, 0.2603], ["Na", "4a", 0.25, 0, 0], ["Hg", "4d", 0, 0, 0.5], ["S", "8m", 0, 0.1145, 0.76]], "relaxed_in": "r²SCAN+rVV10", "before_relaxation": {"source": "a calculated one from the Alexandria database", "space_group": "Cmme", "cell": {"a": 6.804, "b": 14.953, "c": 6.299}, "sites": [["Cs", "4g", 0, 0.25, 0.2643], ["Na", "4a", 0.25, 0, 0], ["Hg", "4d", 0, 0, 0.5], ["S", "8m", 0, 0.1123, 0.7617]]}}, "values": {"formation_energy_eV_per_atom": -1.011, "energy_above_hull_meV_per_atom": 0, "cohesive_energy_eV_per_atom": 2.77, "band_gap_eV": 2.81, "gap_is_direct": false, "least_direct_gap_eV": 2.92, "density_g_per_cm3": 4.73, "volume_Å3_per_atom": 29.53, "magnetic_order": "none", "formation_energy_with_spin_orbit_eV_per_atom": -1.021, "band_gap_with_spin_orbit_eV": 2.81, "least_direct_gap_with_spin_orbit_eV": 2.92, "dimensions_of_bonding": 3, "is_polar": false, "nearest_neighbours_Å": {"Hg–S": 2.33, "Na–S": 2.77, "Cs–S": 3.69}, "neighbours": {"Cs": "8 S (4 at 3.69 and 4 at 3.80 Å) [CsS₈ cube]", "Na": "4 S at 2.77 Å [NaS₄ tetrahedron, angles 106 to 115°]", "Hg": "2 S at 2.33 Å (180° apart)", "S": "1 Hg at 2.33 Å, 2 Na at 2.77 Å and 4 Cs (2 at 3.69 and 2 at 3.80 Å)"}, "shortest_distances_of_other_pairs_Å": {"Na–Na": 3.24, "Hg–Hg": 3.24, "Na–Hg": 3.51, "Cs–Hg": 3.95}, "lowest_mixture_of_other_formulas": [{"formula": "Cs2HgS2", "space_group": "Pbam", "share_of_atoms": 0.5, "formation_energy_eV_per_atom": -1.048, "structure_is_by_analogy": true}, {"formula": "Na2HgS2", "space_group": "Pbca", "share_of_atoms": 0.5, "formation_energy_eV_per_atom": -0.918, "structure_is_from": "the Materials Project"}], "energy_above_that_mixture_meV_per_atom": -28}, "notes_on_the_results": {"notes": ["Through its 4 S, Na shares edges with 2 Na. That count leaves out Cs and Hg.", "The formation energy is relative to bcc Cs, bcc Na, solid Hg and orthorhombic S₈.", "The relaxed crystal is itself among the listed phases, one from Alexandria.", "No moments survive from a start with parallel spins.", "The band gap is indirect, from the zone-boundary point k = (0, 0, 0.5) to Γ. The least direct gap lies at Γ. Here k is in the reciprocal axes of the conventional cell."], "on_the_method": {"known_error": "On compounds with a large volume per atom in our tests, it missed measured formation enthalpies by 0.06 eV per atom and volumes by 1.7% on average. Its competing phases and elements may have used any of our builds. Put on one zero, their energies agreed within 0.13 meV per atom in nine of ten, but about one magnetic run in fifty ended in another state."}}, "run_times": {"relaxation_and_ground_state": ["The learned potential PET-MAD, first guess at the structure, which DFT may not use (10 atoms): 10 s on 4 vCPUs (AMD EPYC).", "r²SCAN+rVV10 single point, 3 runs (10 atoms): from 9 s (24 k-points) to 34 s (144 k-points) on 4 vCPUs (Intel Xeon), summing to 60 s.", "r²SCAN+rVV10 relaxation (10 atoms, 36 k-points, 5 steps): 35 s on 4 vCPUs (Intel Xeon).", "r²SCAN+rVV10 single point with band energies (10 atoms, 36 k-points, bands at 64 k-points): 14 s on 16 vCPUs (Intel Xeon).", "r²SCAN+rVV10 single point with band energies (10 atoms, 36 k-points, bands at 15 k-points): 15 s on 4 vCPUs (Intel Xeon).", "r²SCAN+rVV10+SOC single point with band energies (10 atoms, 24 k-points, bands at 11 k-points): 9 s on 16 vCPUs (Intel Xeon).", "Together these used 14 vCPU-minutes."]}}